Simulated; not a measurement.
{"material": "Y₅Si₃ on CdSe(10-10)", "family": "metallic compounds on III–V and II–VI semiconductors", "design": {"semiconductor": "CdSe", "face": "(10-10)", "contact": "Y5Si3"}, "name": "Y₅Si₃ on CdSe(10-10)", "semiconductor": "CdSe", "semiconductor_face": "(10-10)", "contact": "Y5Si3", "contact_structure": "Mn₅Si₃ type", "contact_space_group": "P6_3/mcm", "spin": "none, so any magnetic order is left out", "terminating_element": null, "segregated_element": null, "method": "Periodic cells of alternating semiconductor and contact, each with two interfaces and its own orientation of the contact, which takes the strain. The learned potential PET-MAD chose each cell's endings and arrangement. Our DFT code then relaxed all but the semiconductor's middle in r²SCAN (PAW, 480 eV). A barrier joins r²SCAN's Fermi level to the bulk's HSE06 band edges through the electrostatic potential in that middle, with spin–orbit coupling in the valence edge. It and the interface energy are means of the cell's two interfaces. The interface energy is against the bulk semiconductor and the strained contact, whose strain energy is the learned potential's, at the chemical potentials given, which are in the middle of any range that is left free, and against the pure element for any added atoms. That with no reservoir has each cell at the potentials that favour it least, of those that the two crystals allow. A relaxation has settled once its forces are under 0.12 eV/Å and the next step promises under 0.03 eV, or once they are under 0.35 eV/Å and two steps have gained under 0.03 eV.", "check_against_measurements": {"summary": "This method failed its comparison with measurements on such contacts. Against 47 published barriers of cleanly laid contacts on III–V crystals, nearly all pure metals and two on an antimony-covered face, it was 0.30 eV off (root mean square), and 0.19 eV too low on average. The difference between two contacts on one crystal was 0.22 eV off, which is worse than the 0.17 eV of predicting none, though the difference between two semiconductors under one metal did beat that. These compounds, the ordered alloys and interface energies are unchecked. So these values are this method's, and aren't known to be a real contact's.", "properties": {}}, "notes": ["every interface is clean and at 0 K; the search lets the outer 3 to 4 Å of each crystal mix, which for a reactive metal can take up most or all of the contact, as that may be only 11 Å thick", "the search is short and can miss the lowest arrangement, and the barriers have no image lowering or band bending", "the k-mesh is shifted to leave out the zone's centre, so states at a band's very edge aren't sampled; a negative barrier means that the Fermi level lies in the band, and its size is rough", "VASP supplied the band edges' small steps from the k-mesh to the true extrema, and the spin–orbit shift", "the comparison with measurements above has no II–VI crystal; in a separate one, electron barriers on ZnS, ZnTe and CdTe were nearly 0.4 eV too low"], "caution": "Some of these results are doubtful; see the notes after them.", "electron_barrier_eV": -0.3, "hole_barrier_eV": 1.72, "hse06_band_gap_eV": 1.41, "interface_energy_J_per_m2": -1.64, "interface_energy_with_no_reservoir_J_per_m2": -0.94, "values_are": "means over the cells", "cells_without_a_result": 0, "barrier_standard_error_eV": 0.14, "barrier_standard_error_is": "from the 0.14 eV by which such a contact's cells usually scatter", "chemical_potentials_against_the_elements_eV": {"Cd": -0.76, "Se": -0.76, "Y": -0.65, "Si": -1.08}, "cells": [{"contact_face": "(0001)", "contact_strains_percent": [2.8, -3.2], "area_angstrom2": 61.6, "formula": "Cd25Se32Si12Y20", "electron_barrier_eV": -0.3, "hole_barrier_eV": 1.72, "interface_energy_J_per_m2": -1.64, "rough_electron_barriers_at_the_semiconductors_upper_and_lower_faces_from_the_field_in_its_middle_eV": [-0.37, -0.23], "k_mesh": [4, 4, 1], "largest_force_eV_per_angstrom": 0.085, "relaxation_settled": true, "thickest_mixed_layer_angstrom": 4.6, "contact_atoms": 32, "contact_atoms_over_3.6_angstrom_from_the_semiconductors": 14, "structure_from_the_learned_potential": {"lattice_angstrom": [[4.346, 7.089, 0.0], [-4.346, 7.089, 0.0], [1.449, 0.951, 39.243]], "species": ["Y", "Y", "Si", "Si", "Y", "Se", "Si", "Y", "Y", "Se", "Se", "Cd", "Y", "Se", "Se", "Y", "Cd", "Cd", "Se", "Se", "Cd", "Se", "Cd", "Cd", "Se", "Cd", "Se", "Cd", "Se", "Cd", "Se", "Cd", "Se", "Cd", "Se", "Cd", "Se", "Cd", "Se", "Cd", "Se", "Cd", "Se", "Cd", "Se", "Cd", "Se", "Cd", "Se", "Cd", "Se", "Cd", "Se", "Cd", "Se", "Cd", "Cd", "Se", "Se", "Cd", "Se", "Se", "Y", "Se", "Se", "Cd", "Y", "Y", "Se", "Se", "Y", "Si", "Si", "Y", "Y", "Y", "Si", "Si", "Si", "Y", "Y", "Y", "Si", "Y", "Y", "Si", "Y", "Si", "Si"], "cartesian_positions_angstrom": [[-3.244, 5.203, -17.034], [1.403, 8.077, -16.653], [-1.072, 9.576, -16.665], [-1.433, 7.253, -16.143], [-3.859, 8.696, -15.937], [3.216, 6.032, -15.398], [-1.714, 3.356, -15.497], [0.416, 5.192, -14.728], [-0.088, 10.592, -14.154], [-2.761, 9.828, -13.453], [0.521, 7.864, -13.658], [2.951, 9.619, -13.024], [-2.092, 7.124, -12.735], [0.167, 12.295, -11.83], [-0.225, 5.23, -11.753], [2.14, 4.066, -10.852], [1.167, 7.744, -10.876], [2.099, 10.551, -10.572], [-1.664, 8.45, -10.37], [2.166, 4.455, -8.125], [2.19, 7.178, -8.389], [-2.168, 4.441, -8.167], [-2.108, 7.129, -8.054], [-0.014, 3.502, -6.86], [-0.031, 0.847, -6.968], [0.006, 10.616, -6.868], [0.085, 7.975, -6.865], [0.0, 14.177, -4.391], [0.0, 11.513, -4.391], [0.0, 7.088, -4.391], [0.0, 4.424, -4.391], [-2.173, 10.633, -3.136], [-2.173, 7.968, -3.136], [2.173, 10.633, -3.136], [2.173, 7.968, -3.136], [-2.173, 7.088, -0.627], [-2.173, 4.424, -0.627], [2.173, 7.088, -0.627], [2.173, 4.424, -0.627], [0.0, 10.633, 0.627], [0.0, 7.968, 0.627], [0.0, 3.544, 0.627], [0.0, 0.879, 0.627], [0.0, 7.088, 3.136], [0.0, 4.424, 3.136], [0.0, 14.177, 3.136], [0.0, 11.513, 3.136], [2.173, 10.633, 4.391], [2.173, 7.968, 4.391], [-2.173, 10.633, 4.391], [-2.173, 7.968, 4.391], [2.322, 7.078, 6.853], [2.137, 4.425, 6.904], [-2.266, 7.015, 6.84], [-2.106, 4.37, 6.963], [0.005, 10.707, 8.12], [0.076, 3.482, 8.286], [0.011, 8.056, 7.786], [0.046, 0.787, 8.387], [0.15, 6.959, 10.034], [-0.646, 11.399, 10.593], [-0.292, 4.455, 10.78], [-4.35, 6.889, 11.132], [-1.74, 7.711, 11.947], [1.953, 8.291, 11.66], [0.846, 2.753, 12.459], [0.915, 5.967, 13.039], [-0.026, 10.013, 12.91], [-2.079, 4.291, 14.146], [3.691, 6.063, 13.809], [3.184, 8.828, 14.946], [1.764, 3.198, 14.799], [0.45, 7.957, 15.194], [-2.329, 7.107, 14.816], [0.885, 5.459, 16.551], [0.261, 10.768, 16.325], [3.146, 10.76, 17.689], [-0.455, 7.969, 17.435], [4.08, 6.749, 16.959], [1.247, 2.211, 17.53], [2.441, 8.184, 18.906], [-2.514, 6.053, 18.71], [-1.271, 12.135, 18.402], [0.401, 4.187, 20.294], [3.663, 5.678, 21.238], [1.078, 6.911, 21.419], [-0.691, 9.134, 20.264], [5.201, 8.322, 20.534], [1.77, 10.831, 20.535]]}, "structure_relaxed_in_r2scan": {"lattice_angstrom": [[4.346, 7.089, 0.0], [-4.346, 7.089, 0.0], [1.494, 0.917, 39.276]], "species": ["Y", "Y", "Si", "Si", "Y", "Se", "Si", "Y", "Y", "Se", "Se", "Cd", "Y", "Se", "Se", "Y", "Cd", "Cd", "Se", "Se", "Cd", "Se", "Cd", "Cd", "Se", "Cd", "Se", "Cd", "Se", "Cd", "Se", "Cd", "Se", "Cd", "Se", "Cd", "Se", "Cd", "Se", "Cd", "Se", "Cd", "Se", "Cd", "Se", "Cd", "Se", "Cd", "Se", "Cd", "Se", "Cd", "Se", "Cd", "Se", "Cd", "Cd", "Se", "Se", "Cd", "Se", "Se", "Y", "Se", "Se", "Cd", "Y", "Y", "Se", "Se", "Y", "Si", "Si", "Y", "Y", "Y", "Si", "Si", "Si", "Y", "Y", "Y", "Si", "Y", "Y", "Si", "Y", "Si", "Si"], "cartesian_positions_angstrom": [[-3.194, 5.227, -17.083], [1.402, 8.084, -16.714], [-1.089, 9.559, -16.75], [-1.41, 7.257, -16.222], [-3.845, 8.679, -15.918], [3.229, 6.036, -15.431], [-1.711, 3.33, -15.519], [0.341, 5.222, -14.78], [-0.112, 10.575, -14.207], [-2.776, 9.798, -13.43], [0.544, 7.848, -13.644], [2.935, 9.716, -13.008], [-2.049, 7.158, -12.56], [0.142, 12.364, -11.918], [-0.267, 5.172, -11.761], [2.154, 4.162, -10.821], [1.442, 7.776, -10.963], [2.06, 10.606, -10.554], [-1.526, 8.553, -10.294], [2.135, 4.395, -8.049], [2.162, 7.063, -8.435], [-2.213, 4.508, -8.126], [-2.118, 7.202, -8.046], [-0.082, 3.481, -6.872], [-0.069, 0.833, -6.956], [0.003, 10.582, -6.872], [0.118, 7.948, -6.855], [0.0, 14.177, -4.391], [0.0, 11.513, -4.391], [0.0, 7.088, -4.391], [0.0, 4.424, -4.391], [-2.173, 10.633, -3.136], [-2.173, 7.968, -3.136], [2.173, 10.633, -3.136], [2.173, 7.968, -3.136], [-2.173, 7.088, -0.627], [-2.173, 4.424, -0.627], [2.173, 7.088, -0.627], [2.173, 4.424, -0.627], [0.0, 10.633, 0.627], [0.0, 7.968, 0.627], [0.0, 3.544, 0.627], [0.0, 0.879, 0.627], [0.0, 7.088, 3.136], [0.0, 4.424, 3.136], [0.0, 14.177, 3.136], [0.0, 11.513, 3.136], [2.173, 10.633, 4.391], [2.173, 7.968, 4.391], [-2.173, 10.633, 4.391], [-2.173, 7.968, 4.391], [2.312, 7.066, 6.875], [2.154, 4.422, 6.889], [-2.274, 7.013, 6.855], [-2.094, 4.375, 6.946], [0.027, 10.7, 8.14], [0.093, 3.522, 8.321], [0.002, 8.06, 7.755], [0.039, 0.828, 8.34], [0.053, 7.036, 10.066], [-0.597, 11.474, 10.552], [-0.269, 4.5, 10.778], [-4.385, 6.996, 11.113], [-1.792, 7.79, 11.936], [1.878, 8.35, 11.598], [0.624, 2.719, 12.597], [0.962, 6.027, 13.044], [-0.104, 10.095, 12.906], [-2.158, 4.237, 14.226], [3.692, 6.143, 13.753], [3.125, 8.778, 15.048], [1.777, 3.262, 14.837], [0.382, 7.928, 15.163], [-2.382, 7.112, 14.812], [0.971, 5.481, 16.609], [0.251, 10.71, 16.443], [3.16, 10.74, 17.723], [-0.451, 7.933, 17.41], [4.041, 6.61, 17.007], [1.27, 2.209, 17.534], [2.507, 8.132, 18.948], [-2.47, 6.057, 18.716], [-1.391, 11.939, 18.613], [0.498, 4.166, 20.276], [3.751, 5.669, 21.281], [1.104, 6.892, 21.363], [-0.59, 9.178, 20.128], [5.308, 8.311, 20.516], [1.862, 10.817, 20.497]]}}], "notes_on_the_results": {"notes": ["in cell 1 the two interfaces together are rich in the semiconductor's anions, as the search could choose among a face's endings and add atoms; a real contact with fewer to draw on could have another barrier", "at electron barriers under 0.16 eV the Fermi level is inside r²SCAN's own conduction band, whose electrons may hold the barrier up", "in its cell the two crystals have mixed, so the interface isn't abrupt: the barrier there is that of the mixed layer found, and not of the contact's own crystal and face, and the interface energy includes the heat of that reaction, as far as this thin cell and short search let it go", "the search could add or remove atoms at the chemical potentials given, as if from a reservoir, and the interface energy includes what that gained; had the two crystals been their only source, with pure elements left over, the same cells would give −0.94 J/m², or less if those elements reacted in turn", "in cell 1 the thin contact has sheared, changed its structure or lost its order, as most atoms in its middle have left its crystal's sites, and the interface energy includes what that gained", "the calculated gap is 0.2 to 0.4 eV narrower than the measured one"]}, "run_times": ["structure search with the learned potential PET-MAD (89 atoms): 575 s on 16 vCPUs (AMD EPYC).", "r²SCAN relaxation in our DFT code (89 atoms): 111 s on 16 vCPUs (AMD EPYC).", "r²SCAN single point in our DFT code (89 atoms): 419 s on 16 vCPUs (AMD EPYC)."]}